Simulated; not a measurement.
{"formula": "SrCo3P2", "space_group": "C2/m", "property": "Bader charges", "method": {"name": "r²SCAN, with Bader's analysis of the density", "program": "our DFT code", "known_error": "In our tests on over 100 crystals, our DFT code's and VASP's mean charges of an element differed by 0.01 e in the median, and by about 0.3 e at most, in perchlorates, where our DFT code's match a calculation with all the electrons."}, "notes": ["A Bader charge is not an oxidation state: in a salt it's usually smaller, and in an alloy it also counts how the atoms share the space.", "Our own script averages the atoms' charges, and gives any maximum of the density on a bond between two like atoms of a non-metal or metalloid to those atoms.", "Electrons between the atoms, as in an electride, count as an atom's unless the density has a maximum there.", "The remaining notes are on the crystal's structure and ground state.", "r²SCAN puts the magnetic metals Cr, Fe and Co too low in energy beside many of their compounds, so one that has been made can seem unstable, most of all where that element is among its competing phases.", "r²SCAN can give a metal moments that are too large, or that the real one lacks, and can choose the wrong order."], "structure": {"cell": {"a": 14.474, "b": 3.725, "c": 7.308, "beta": 113.93}, "sites": [["Sr", "4i", 0.1459, 0, 0.0585], ["Co", "4i", 0.043, 0, 0.3886], ["Co", "4i", 0.3151, 0, 0.5552], ["Co", "4i", 0.4129, 0, 0.3569], ["P", "4i", 0.1875, 0, 0.647], ["P", "4i", 0.474, 0, 0.7738]], "relaxed_in": "r²SCAN", "starting_structure": "a calculated one from the Alexandria database"}, "values": {"mean_charges_e": {"Sr": 1.36, "Co": 0.09, "P": -0.82}, "mean_basin_volumes_Å3": {"Sr": 17.9, "Co": 11.6, "P": 18.6}}, "ground_state": {"method": "r²SCAN", "program": "our DFT code", "energy_above_hull_meV_per_atom": 100, "magnetic_order": "ferromagnetic"}, "run_times": {"this_property": ["Our DFT code, r²SCAN single point with Bader charges (12 atoms, 640 k-points, spin-polarised): 2.5 min on 16 vCPUs (Intel Xeon)."]}}